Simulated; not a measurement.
{"formula": "Rb2LiGaBi2", "space_group": "Ibam", "property": "spin–orbit splittings at the band edges", "method": {"name": "r²SCAN with spin–orbit coupling", "program": "dft", "known_error": "In our tests on 11 semiconductors with no atom heavier than tellurium, r²SCAN's split-off energies were typically 5% under the measured ones (in Carrier and Wei, arXiv:cond-mat/0403409), while its gaps are usually too narrow, and its spin splittings have had only one test against measurement (Sakano et al., arXiv:1205.3005)."}, "notes": ["The bands, and so the gap, were made self-consistent with spin–orbit coupling, with no atom moved.", "The crystal has an inversion, which with time reversal keeps every level twofold, so no band's spins are split.", "Coordinates of k are in the reciprocal axes of the conventional cell.", "The remaining notes are on the crystal's structure and ground state.", "The ground state's two gaps alone don't show whether spin–orbit coupling has inverted the bands.", "Without spin–orbit coupling, the gap in r²SCAN+rVV10 of a compound of Pb, Bi or Po can be far wider than the real one, as it is in PbTe and Bi₂Te₃.", "With spin–orbit coupling a gap in r²SCAN+rVV10 is usually too narrow, unless the bands are inverted, so it needn't be nearer the real one than the gap without."], "caution": "Some of these results are doubtful; see the notes after them.", "structure": {"cell": {"a": 6.976, "b": 16.462, "c": 7.031}, "sites": [["Rb", "8j", 0.238, 0.1676, 0], ["Li", "4a", 0, 0, 0.25], ["Ga", "4b", 0.5, 0, 0.25], ["Bi", "8j", 0.2281, 0.4065, 0]], "relaxed_in": "r²SCAN+rVV10", "starting_structure": "a calculated one from the Alexandria database"}, "values": {"r²SCAN_gap_without_the_coupling_eV": 0.58, "r²SCAN_gap_with_the_coupling_eV": 0.07, "valence_top_at": "zone-boundary point k = (0, 1, 0)", "conduction_bottom_at": "zone-boundary point k = (0, 1, 0)", "valence_spin_splitting_meV": 0, "valence_spin_splitting_coefficient_α_eV_Å": 0, "conduction_spin_splitting_meV": 0, "conduction_spin_splitting_coefficient_α_eV_Å": 0}, "ground_state": {"method": "r²SCAN+rVV10", "program": "dft", "energy_above_hull_meV_per_atom": 0, "magnetic_order": "none"}, "notes_on_the_results": {"notes": ["In so narrow a gap the coupling may have inverted the bands, which this calculation doesn't check.", "Without the coupling, neither edge is a threefold level that lies clear of the other bands, so no split-off energy is given."]}, "run_times": {"this_property": ["r²SCAN single point, 2 runs (12 atoms): 13 s (32 k-points) and 21 s (120 k-points) on 4 vCPUs (Intel Xeon).", "r²SCAN single point with band energies (12 atoms, 64 k-points, bands at 59 k-points): 18 s on 16 vCPUs (Intel Xeon).", "r²SCAN single point with band energies, 3 runs (12 atoms, 64 k-points): from 25 s (bands at 9 k-points) to 27 s (bands at 15 k-points) on 4 vCPUs (Intel Xeon), summing to 78 s.", "r²SCAN+SOC single point with band energies (12 atoms, 36 k-points, with a search for the band edges over many further k-points): 18 s on 16 vCPUs (Intel Xeon).", "Together these used 17 vCPU-minutes."]}}